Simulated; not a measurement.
{"formula": "Ag(AsF6)F", "space_group": "Pnma", "property": "orbital make-up of the electronic states", "method": {"name": "r²SCAN, with Löwdin's projections of the states", "program": "our DFT code", "known_error": "In our tests on 61 crystals, our DFT code and VASP agreed within 0.05 eV on a centre and 1 point on a share nine times in ten, but another choice of orbitals often changes a share by 10 to 60% of itself, and typically moves a centre by 0.1 eV, or by 0.3 for an early metal's d and 0.7 for a metal's p."}, "notes": ["Our DFT code projects the states on free atoms' orbitals, made orthogonal by Löwdin's method, and our own script averages over energy, so counts and shares are approximate.", "A shell's centre is the mean energy of the middle 80% of its filled states, over all its element's atoms, and its marks are the means around their 10% and 90% points. Its count includes its share of the bonds, so a formally empty shell has one too.", "What a shell has below the lowest energy that is counted, as in the 2s bands of N, O and F, is left out, so its count can be short.", "Energies are from the valence-band top, and states are counted down to −12 eV, or −17 for As 4s. A shell may have gaps between its marks, so its centre is a mean and needn't be a level. Weight in a distant band can pull a mark far out, and the centre too.", "The shares of the highest filled and the lowest empty state are means over any states that are degenerate with them. Those within 0.3 eV can differ, since a flatter band nearby can outweigh that state.", "The rest of the states lies in shells that aren't named, such as most elements' outer s, or in no orbital, as between the atoms. Most metals' empty p shells aren't projected on, so their neighbours' counts and shares take in part of that weight.", "The remaining notes are on the crystal's structure and ground state.", "r²SCAN can choose the wrong magnetic order, or give one to a crystal that really has none."], "caution": "The crystal's structure or ground state is in some doubt; see the notes after the results.", "structure": {"cell": {"a": 7.645, "b": 7.052, "c": 9.775}, "sites": [["Ag", "4c", 0.1367, 0.25, 0.2425], ["As", "4c", 0.3053, 0.25, 0.5601], ["F", "4c", 0.0134, 0.25, 0.0164], ["F", "4c", 0.1035, 0.25, 0.6334], ["F", "4c", 0.3899, 0.25, 0.1839], ["F", "8d", 0.1215, 0.5747, 0.1718], ["F", "8d", 0.2397, 0.0771, 0.4412]], "relaxed_in": "r²SCAN", "starting_structure": "a measured one from the Crystallography Open Database"}, "values": {"filled_shells": {"Ag 4d": {"electrons_per_atom": 9.3, "centre_eV": -1.81, "lower_mark_eV": -4.3, "upper_mark_eV": -0.4}, "As 4s": {"electrons_per_atom": 0.6, "centre_eV": -9.59, "lower_mark_eV": -9.7, "upper_mark_eV": -9.5}, "As 4p": {"electrons_per_atom": 0.9, "centre_eV": -5.84, "lower_mark_eV": -6.1, "upper_mark_eV": -4.4}, "F 2p": {"electrons_per_atom": 5.5, "centre_eV": -2.93, "lower_mark_eV": -5.7, "upper_mark_eV": -1.2}}, "shares_within_0.3_eV_of_the_valence_band_top_percent": {"Ag 4d": 50, "F 2p": 47, "the rest": 3}, "shares_within_0.3_eV_of_the_conduction_band_bottom_percent": {"Ag 4d": 61, "F 2p": 33, "the rest": 6}, "shares_of_the_highest_filled_state_percent": {"Ag 4d": 50, "F 2p": 46, "the rest": 4}, "shares_of_the_lowest_empty_state_percent": {"Ag 4d": 62, "F 2p": 31, "As 4s": 1, "the rest": 6}}, "ground_state": {"method": "r²SCAN", "program": "our DFT code", "energy_above_hull_meV_per_atom": 0, "magnetic_order": "antiferromagnetic"}, "notes_on_the_results": {"notes": ["The remaining notes are on the crystal's structure and ground state.", "Without a U, the gap in r²SCAN of a compound with moments on an open d shell can be several times too narrow."]}, "run_times": {"this_property": ["Our DFT code, r²SCAN single point with density of states (36 atoms, 48 k-points, 384-point k-mesh for the density of states, spin-polarised): 4.2 min on 16 vCPUs (AMD EPYC)."]}}